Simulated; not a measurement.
{"formula": "Sr2MnZrS5", "space_group": "Cmc2_1", "property": "phonon spectrum", "method": {"name": "harmonic phonons by finite displacements in r²SCAN", "program": "The DFT code for the forces and phonopy 4.13 for the dynamical matrices, with our own scripts for the force constants, their interpolation and the sums", "known_error": "In our tests of r²SCAN on magnetic insulators, mostly with a U, the highest optical frequency at Γ, without any longitudinal shift, was typically 1% from the measured one and at worst 35% (17 crystals), and the entropy, which lacks the spins' part, up to 22% too low (4). Those tests had phonopy's usual interpolation, and not this one, which hasn't been tested against measurement. It's least sure for the softest sound waves, which it can make too stiff or too soft, and so for the displacements, above all in layers, chains or molecules."}, "notes": ["The force constants are from frozen waves at 8 distinct wavevectors, on a superlattice that is at least 7 Å across.", "Its magnetic state has less symmetry than its space group, as has any distortion that comes with it, which can split modes, and where it makes two kinds of one named point, the softer is listed.", "The LO–TO splitting is from Born charges and ε∞ found by perturbation theory with PBEsol+U, on the crystal as relaxed in PBEsol+U, with a U of 3.9 eV on Mn, so the longitudinal modes and the highest frequency are less sure than the rest.", "The optical frequencies at Γ are without the shift of the longitudinal modes.", "On a superlattice under 10 Å across the displacements may be off by 5% or more, since it has few of the long waves on which they rest.", "The sums over the modes are given whether or not the crystal survives to each temperature, and leave out anharmonicity, thermal expansion and the spins' part.", "An instability between the calculated wavevectors could be missed, as could a weak one to a uniform strain.", "The Debye temperature is that of a Debye spectrum with the same mean frequency, and can lie far from the usual one, which rests on the sound waves.", "Wavevectors q are in the reciprocal axes of the conventional cell. After ≡ comes the shortest equivalent one.", "The remaining notes are on the crystal's structure and ground state.", "r²SCAN can choose the wrong magnetic order, or give one to a crystal that really has none."], "caution": "The crystal's structure or ground state is in some doubt; see the notes after the results.", "values": {"has_imaginary_modes": false, "highest_frequency_cm-1": 364, "optical_frequencies_at_gamma_cm-1": [46, 48, 59, 62, 67, 69, 70, 87, 87, 91, 91, 95, 95, 104, 105, 114, 119, 120, 129, 140, 146, 154, 164, 187, 188, 191, 191, 209, 210, 214, 216, 218, 223, 225, 229, 235, 239, 243, 258, 269, 269, 278, 289, 294, 304, 320, 320, 321, 321, 336, 358], "highest_longitudinal_frequency_at_gamma_cm-1": 359, "frequencies_at_zone_boundary_cm-1": {"q = (0, 0, 1/2)": [32, 32, 34, 34, 49, 49, 64, 64, 69, 69, 86, 86, 91, 91, 100, 100, 102, 102, 118, 118, 132, 132, 147, 147, 154, 154, 190, 190, 192, 192, 212, 212, 213, 213, 221, 221, 234, 234, 238, 238, 253, 253, 271, 271, 292, 292, 299, 299, 321, 321, 321, 321, 356, 356], "q = (1, 0, 0) ≡ (0, 1, 0)": [35, 39, 45, 51, 53, 53, 57, 67, 70, 73, 81, 82, 84, 87, 88, 95, 97, 104, 121, 122, 129, 135, 141, 144, 153, 164, 186, 188, 188, 190, 212, 214, 215, 216, 218, 223, 226, 231, 239, 239, 255, 260, 266, 271, 286, 304, 307, 309, 321, 321, 324, 335, 351, 364], "q = (1, 0, 1/2) ≡ (0, 1, 1/2)": [41, 41, 48, 48, 50, 50, 61, 61, 64, 64, 85, 85, 87, 87, 100, 100, 101, 101, 117, 117, 129, 129, 148, 148, 153, 153, 187, 187, 189, 189, 213, 213, 217, 217, 220, 220, 226, 226, 244, 244, 256, 256, 269, 269, 294, 294, 308, 308, 321, 321, 326, 326, 359, 359], "q = (1/2, 1/2, 0)": [53, 56, 72, 74, 82, 84, 88, 90, 94, 96, 100, 104, 107, 109, 113, 114, 123, 124, 133, 140, 149, 158, 178, 179, 179, 184, 192, 192, 208, 209, 212, 214, 216, 219, 227, 228, 239, 243, 246, 247, 253, 254, 261, 267, 276, 279, 294, 295, 299, 310, 316, 318, 337, 348], "q = (1/2, 1/2, 1/2)": [54, 54, 73, 73, 84, 84, 87, 87, 97, 97, 104, 104, 106, 106, 113, 113, 123, 123, 135, 135, 155, 155, 178, 178, 182, 182, 191, 191, 209, 209, 211, 211, 220, 220, 225, 225, 241, 241, 246, 246, 253, 253, 268, 268, 276, 276, 295, 295, 304, 304, 316, 316, 344, 344]}, "dispersion_cm-1": {"(ζ, 0, 0)": {"ζ = 0": [0, 0, 0, 46, 48, 59, 67, 69, 70, 71, 87, 87, 91, 95, 95, 102, 105, 105, 114, 119, 120, 129, 146, 154, 164, 187, 187, 191, 191, 197, 209, 210, 216, 218, 223, 225, 229, 235, 239, 243, 258, 269, 269, 278, 279, 289, 294, 304, 320, 320, 321, 336, 337, 358], "ζ = 1/2*": [53, 56, 72, 74, 81, 86, 88, 90, 94, 94, 100, 105, 107, 111, 111, 113, 123, 123, 133, 140, 149, 158, 178, 178, 179, 185, 192, 192, 207, 212, 212, 212, 217, 217, 226, 229, 239, 243, 245, 247, 253, 255, 261, 266, 276, 278, 294, 295, 299, 310, 316, 318, 337, 348], "ζ = 1": [35, 39, 45, 51, 53, 53, 57, 67, 70, 73, 81, 82, 84, 87, 88, 95, 97, 104, 121, 122, 129, 135, 141, 144, 153, 164, 186, 188, 188, 190, 212, 214, 215, 216, 218, 223, 226, 231, 239, 239, 255, 260, 266, 271, 286, 304, 307, 309, 321, 321, 324, 335, 351, 364]}, "(0, ζ, 0)": {"ζ = 0": [0, 0, 0, 46, 48, 60, 62, 67, 69, 70, 87, 88, 91, 91, 95, 96, 105, 105, 114, 120, 122, 129, 140, 146, 154, 165, 187, 188, 191, 193, 209, 210, 214, 217, 218, 223, 225, 234, 239, 243, 258, 264, 269, 278, 289, 292, 298, 313, 320, 321, 321, 336, 345, 359], "ζ = 1/2*": [23, 28, 40, 48, 50, 53, 60, 64, 70, 72, 78, 85, 89, 90, 95, 95, 104, 110, 115, 119, 123, 132, 142, 147, 154, 164, 187, 188, 190, 191, 211, 212, 214, 217, 219, 223, 225, 233, 237, 242, 256, 264, 266, 273, 288, 301, 302, 311, 321, 321, 322, 336, 348, 361], "ζ = 1": [35, 39, 45, 51, 53, 53, 57, 67, 70, 73, 81, 82, 84, 87, 88, 95, 97, 104, 121, 122, 129, 135, 141, 144, 153, 164, 186, 188, 188, 190, 212, 214, 215, 216, 218, 223, 226, 231, 239, 239, 255, 260, 266, 271, 286, 304, 307, 309, 321, 321, 324, 335, 351, 364]}, "(0, 0, ζ)": {"ζ = 0": [0, 0, 0, 48, 54, 59, 62, 67, 69, 70, 87, 87, 91, 95, 95, 101, 105, 105, 114, 119, 122, 134, 140, 146, 154, 164, 188, 191, 191, 192, 210, 210, 214, 216, 218, 223, 229, 235, 237, 241, 243, 267, 269, 270, 289, 293, 294, 304, 320, 321, 321, 321, 351, 358], "ζ = 1/4*": [17, 18, 25, 44, 48, 57, 63, 67, 67, 77, 80, 89, 91, 92, 96, 102, 104, 104, 114, 121, 125, 134, 142, 148, 152, 161, 188, 191, 191, 192, 210, 211, 213, 215, 219, 222, 231, 236, 237, 240, 246, 261, 269, 272, 290, 293, 295, 303, 320, 321, 321, 321, 352, 358], "ζ = 1/2": [32, 32, 34, 34, 49, 49, 64, 64, 69, 69, 86, 86, 91, 91, 100, 100, 102, 102, 118, 118, 132, 132, 147, 147, 154, 154, 190, 190, 192, 192, 212, 212, 213, 213, 221, 221, 234, 234, 238, 238, 253, 253, 271, 271, 292, 292, 299, 299, 321, 321, 321, 321, 356, 356]}}, "density_of_states": {"bin_width_cm-1": 20, "percent_of_modes": [0, 1, 5, 7, 10, 9, 7, 4, 3, 8, 9, 8, 7, 5, 5, 5, 3, 3, 0]}, "mean_frequency_cm-1": 184, "mean_frequency_by_element_cm-1": {"Sr": 109, "Mn": 164, "Zr": 145, "S": 227}, "debye_temperature_of_the_mean_frequency_K": 354, "widest_gap_cm-1": 0, "zero_point_energy_meV_per_atom": 34.3, "vibrational_free_energy_meV_per_atom": {"50 K": 34, "100 K": 30, "200 K": 12, "298 K": -17, "600 K": -146, "1000 K": -378}, "vibrational_entropy_J_per_K_mol_atoms": {"50 K": 3.5, "100 K": 10.8, "200 K": 23.4, "298 K": 32.3, "600 K": 49.0, "1000 K": 61.6}, "isochoric_heat_capacity_J_per_K_mol_atoms": {"50 K": 6.7, "100 K": 14.6, "200 K": 21.1, "298 K": 23.1, "600 K": 24.5, "1000 K": 24.8}, "isochoric_specific_heat_at_298_K_J_per_g_K": 0.431, "mean_on_site_force_constant_N_per_m": {"Sr": 73, "Mn": 120, "Zr": 146, "S": 107}, "rms_displacement_along_one_axis_at_298_K_Å": {"Sr": 0.113, "Mn": 0.116, "Zr": 0.097, "S": 0.098}, "rms_displacement_along_one_axis_at_0_K_Å": {"Sr": 0.046, "Mn": 0.052, "Zr": 0.041, "S": 0.053}, "rms_displacement_by_axis_at_298_K_Å": {"Sr": {"a": 0.09, "b": 0.113, "c": 0.132}, "Mn": {"a": 0.105, "b": 0.131, "c": 0.11}, "Zr": {"a": 0.093, "b": 0.09, "c": 0.106}, "S": {"a": 0.092, "b": 0.098, "c": 0.104}}}, "structure": {"cell": {"a": 3.927, "b": 17.093, "c": 12.513}, "sites": [["Sr", "4a", 0, 0.102, 0], ["Sr", "4a", 0, 0.127, 0.3634], ["Mn", "4a", 0, 0.4418, 0.2301], ["Zr", "4a", 0, 0.2127, 0.6528], ["S", "4a", 0, 0.062, 0.6238], ["S", "4a", 0, 0.2803, 0.014], ["S", "4a", 0, 0.3033, 0.2914], ["S", "4a", 0, 0.3581, 0.6743], ["S", "4a", 0, 0.501, 0.3972]], "relaxed_in": "r²SCAN", "starting_structure": "a calculated one from the Alexandria database"}, "ground_state": {"method": "r²SCAN", "program": "dft", "energy_above_hull_meV_per_atom": 19, "magnetic_order": "antiferromagnetic"}, "notes_on_the_results": {"notes": ["For the interpolation, each force constant, apart from the dipoles' part, which is summed by Ewald's method, is shared among its pair's periodic images, with weights that fall as the seventh power of their distance, and the shares are then adjusted to meet Born and Huang's conditions of rotational invariance and zero stress. That leaves the modes at the superlattice's own wavevectors as they were calculated.", "The zone's boundary is listed only where a wave doubles the cell. The softest mode there has 43% of its kinetic energy on Sr, 29% on S and 19% on Zr, and moves the atoms mostly along b. Sr moves furthest.", "The spectrum has no gap wider than 6 cm⁻¹.", "The forces are those of its calculated antiferromagnetic order at 0 K.", "The dispersion's lines are in the reciprocal axes of the conventional cell, and run from Γ up to the wave that doubles the primitive cell. A point with * is interpolated, which is least sure for the lowest branches, and can make a real mode imaginary, or an imaginary one real. At ζ = 0 the longitudinal modes have their shift for that direction. On a superlattice under 10 Å across, a low mode with * can be off by half or more, as one was in our test of HfVGe. The moments make some equivalent directions unlike. Each line is only one of those, and its indices don't say which.", "The remaining notes are on the crystal's structure and ground state.", "Without a U, the gap in r²SCAN of a compound with moments on an open d shell can be several times too narrow."]}, "run_times": {"this_property": ["r²SCAN single point, 244 runs (spin-polarised): from 26 s (36 atoms, 32 k-points) to 2.3 min (72 atoms, 16 k-points) on 16 vCPUs, summing to 3.9 h.", "PBEsol+U single point (36 atoms, 12 k-points, spin-polarised): 43 s on 4 vCPUs (AMD EPYC).", "PBEsol+U single point, 2 runs (36 atoms, spin-polarised): 39 s (60 k-points) and 47 s (64 k-points) on 16 vCPUs (AMD EPYC).", "PBEsol+U relaxation (36 atoms, 24 k-points, spin-polarised, 7 steps): 53 s on 16 vCPUs (AMD EPYC).", "PBEsol+U single point with band energies, 3 runs (36 atoms, 60 k-points, spin-polarised): from 81 s (bands at 20 k-points) to 2.9 min (bands at 86 k-points) on 16 vCPUs (AMD EPYC), summing to 5.8 min.", "PBEsol+U DFPT permittivity and Born charges with their ground state (36 atoms, 36 k-points, further k-points of its own for the field's response, spin-polarised): 6.5 min on 16 vCPUs (AMD EPYC).", "phonopy, phonon spectrum and thermal properties from given force constants (18 atoms): 4 s on 4 vCPUs (AMD EPYC).", "phonopy, phonon spectrum and thermal properties from given force constants (18 atoms): 36 s on 1 vCPU (Intel Xeon).", "phonopy, phonon density of states from given force constants (18 atoms): 9 s on 1 vCPU (Intel Xeon).", "phonopy, phonon dispersion from given force constants (18 atoms): 1 s on 1 vCPU (Intel Xeon).", "Together these used 66 vCPU-hours."]}}